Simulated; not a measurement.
{"series": "Knocking Al, kicked with one shared ligand, off bare Al(100), along the normal, after a modification (16 in the cell, or 12.6 per nm²)", "what_changes": "the modifier, and with it the site", "about": "These values are gathered from the members' own records, and the series may have further members that aren't given here. A pair of members is compared in the methods that have both. The methods disagree on it if two put it in opposite orders, each by more than any stated margin, and it's otherwise too close to tell if one is within that margin. Signs are counted likewise. A percentage is null where the mean size is within the margin. Agreement between methods doesn't show that they're right.", "quantities": [{"quantity": "the least kick that takes it off, in eV", "methods_and_checks": ["Molecular dynamics in r²SCAN in VASP, on few k-points, with each threshold found to within 3%. Where surfaces are compared, each has one site, chosen for its few bonds to the host, and beside a foreign atom if any is. It needn't be the easiest site. A group's atoms all get the same velocity, and the threshold for a recoil of just one of them could be quite different. A sample was searched again in other functionals. Three thresholds in r²SCAN were checked against electron-beam damage. A threshold's largest part is the energy to free an atom, which was checked by 24 elements' cohesive energies, without zero-point or spin–orbit terms. In r²SCAN those are a mean of 0.36 eV (6%) off, and the differences between elements 0.51 eV (25%), of which 94% have the right sign. The three thresholds meet the marks that were set beforehand, but those differences miss theirs, of 20%, so a comparison between elemental solids is rough."], "members": [{"member": "added Cl: AlCl from atom 48, with 5 bonds to Al", "r²SCAN": 5.77}, {"member": "added F: AlF from atom 42, with 8 bonds to Al and F", "note": "It probably has to squeeze past another atom.", "r²SCAN": 13.1}]}, {"quantity": "the frozen removal energy, in eV", "methods_and_checks": ["In VASP, on few k-points. The energy to take the kicked atoms far away with every atom frozen, theirs and the slab's, as single points on the r²SCAN structure. The slab and the free atoms are each neutral, and each the lowest that a few starting spins led to. The other methods start from r²SCAN's electronic states, and only rVV10 has long-range dispersion. Nothing relaxes, so it's more than a desorption energy. It can't be measured."], "members": [{"member": "added Cl: AlCl from atom 48, with 5 bonds to Al", "r²SCAN": 3.79, "r²SCAN+rVV10": 4.09, "PBEsol": 3.66, "RPBE": 2.66}, {"member": "added F: AlF from atom 42, with 8 bonds to Al and F", "r²SCAN": 9.7, "r²SCAN+rVV10": 9.96, "PBEsol": 9.03, "RPBE": 7.4}], "agreement": {"margin": 0.1, "all methods": {"on_each_member's_sign": {"agree": 2, "disagree": 0}, "on_each_pair's_order": {"agree": 1, "disagree": 0}}, "r²SCAN+rVV10 against r²SCAN": {"on_each_member's_sign": {"agree": 2, "disagree": 0}, "on_each_pair's_order": {"agree": 1, "disagree": 0}, "mean_difference": 0.28, "mean_absolute_difference_as_percent_of_the_mean_size": 4.2, "mean_absolute_difference_in_changes_between_members_as_percent_of_their_mean_size": 0.7}, "PBEsol against r²SCAN": {"on_each_member's_sign": {"agree": 2, "disagree": 0}, "on_each_pair's_order": {"agree": 1, "disagree": 0}, "mean_difference": -0.4, "mean_absolute_difference_as_percent_of_the_mean_size": 5.9, "mean_absolute_difference_in_changes_between_members_as_percent_of_their_mean_size": 9.1}, "RPBE against r²SCAN": {"on_each_member's_sign": {"agree": 2, "disagree": 0}, "on_each_pair's_order": {"agree": 1, "disagree": 0}, "mean_difference": -1.71, "mean_absolute_difference_as_percent_of_the_mean_size": 25.4, "mean_absolute_difference_in_changes_between_members_as_percent_of_their_mean_size": 19.8}}}]}